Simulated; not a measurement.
{"formula": "C9H14ClN3O3", "space_group": "P2_1", "property": "electric field gradients and quadrupole couplings", "method": {"name": "r²SCAN+rVV10", "program": "dft", "known_error": "In our tests on 74 crystals, 83 quadrupole couplings of various elements lay typically 10% from the measured ones, and within 25% four times in five, though small ones can be far off."}, "notes": ["The gradients are for atoms at rest. Vzz is the tensor's principal value of largest size. A coupling is the size of eQVzz/h, for the isotope's tabulated quadrupole moment Q (Stone, IAEA, INDC(NDS)-0833, 2021). A site's number counts its element's sites in the structure's order.", "Our tests had no ²H, and no ¹⁴N in a molecule. Where water or a CH₃, NH₃ or NH₄ group turns, a measured coupling is an average, and can be far smaller.", "The remaining notes are on the crystal's structure and ground state.", "In a crystal of molecules, the gap in r²SCAN+rVV10 was typically 35 to 45% narrower than by G₀W₀ in our tests."], "caution": "Some of these results are doubtful; see the notes after them.", "values": {"sites": {"C1": {"Vzz_1e21_V_per_m2": 2.09, "asymmetry": 0.75}, "C2": {"Vzz_1e21_V_per_m2": -1.11, "asymmetry": 0.67}, "C3": {"Vzz_1e21_V_per_m2": 1.01, "asymmetry": 0.69}, "C4": {"Vzz_1e21_V_per_m2": -0.73, "asymmetry": 0.77}, "C5": {"Vzz_1e21_V_per_m2": -3.76, "asymmetry": 0.77}, "C6": {"Vzz_1e21_V_per_m2": 3.04, "asymmetry": 0.98}, "C7": {"Vzz_1e21_V_per_m2": -4.23, "asymmetry": 0.73}, "C8": {"Vzz_1e21_V_per_m2": 4.67, "asymmetry": 0.14}, "C9": {"Vzz_1e21_V_per_m2": 3.28, "asymmetry": 0.22}, "H1": {"Vzz_1e21_V_per_m2": 2.72, "asymmetry": 0.02, "isotope": "2H", "quadrupole_coupling_size_MHz": 0.188, "highest_NQR_line_MHz": 0.142}, "H2": {"Vzz_1e21_V_per_m2": 2.91, "asymmetry": 0.09, "isotope": "2H", "quadrupole_coupling_size_MHz": 0.201, "highest_NQR_line_MHz": 0.155}, "H3": {"Vzz_1e21_V_per_m2": 2.86, "asymmetry": 0.01, "isotope": "2H", "quadrupole_coupling_size_MHz": 0.198, "highest_NQR_line_MHz": 0.149}, "H4": {"Vzz_1e21_V_per_m2": 2.82, "asymmetry": 0.01, "isotope": "2H", "quadrupole_coupling_size_MHz": 0.195, "highest_NQR_line_MHz": 0.146}, "H5": {"Vzz_1e21_V_per_m2": 2.76, "asymmetry": 0.02, "isotope": "2H", "quadrupole_coupling_size_MHz": 0.19, "highest_NQR_line_MHz": 0.144}, "H6": {"Vzz_1e21_V_per_m2": 2.79, "asymmetry": 0.04, "isotope": "2H", "quadrupole_coupling_size_MHz": 0.193, "highest_NQR_line_MHz": 0.147}, "H7": {"Vzz_1e21_V_per_m2": 2.35, "asymmetry": 0.22, "isotope": "2H", "quadrupole_coupling_size_MHz": 0.163, "highest_NQR_line_MHz": 0.131}, "H8": {"Vzz_1e21_V_per_m2": 3.49, "asymmetry": 0.16, "isotope": "2H", "quadrupole_coupling_size_MHz": 0.241, "highest_NQR_line_MHz": 0.19}, "H9": {"Vzz_1e21_V_per_m2": 2.5, "asymmetry": 0.05, "isotope": "2H", "quadrupole_coupling_size_MHz": 0.173, "highest_NQR_line_MHz": 0.132}, "H10": {"Vzz_1e21_V_per_m2": 3.25, "asymmetry": 0.17, "isotope": "2H", "quadrupole_coupling_size_MHz": 0.225, "highest_NQR_line_MHz": 0.178}, "H11": {"Vzz_1e21_V_per_m2": 2.63, "asymmetry": 0.07, "isotope": "2H", "quadrupole_coupling_size_MHz": 0.182, "highest_NQR_line_MHz": 0.139}, "H12": {"Vzz_1e21_V_per_m2": 2.69, "asymmetry": 0.04, "isotope": "2H", "quadrupole_coupling_size_MHz": 0.186, "highest_NQR_line_MHz": 0.141}, "H13": {"Vzz_1e21_V_per_m2": 3.31, "asymmetry": 0.13, "isotope": "2H", "quadrupole_coupling_size_MHz": 0.228, "highest_NQR_line_MHz": 0.179}, "H14": {"Vzz_1e21_V_per_m2": 2.53, "asymmetry": 0.05, "isotope": "2H", "quadrupole_coupling_size_MHz": 0.175, "highest_NQR_line_MHz": 0.133}, "O1": {"Vzz_1e21_V_per_m2": -13.2, "asymmetry": 0.62, "isotope": "17O", "quadrupole_coupling_size_MHz": 8.17, "highest_NQR_line_MHz": 2.3}, "O2": {"Vzz_1e21_V_per_m2": 16.4, "asymmetry": 0.95, "isotope": "17O", "quadrupole_coupling_size_MHz": 10.2, "highest_NQR_line_MHz": 2.71}, "O3": {"Vzz_1e21_V_per_m2": 18.1, "asymmetry": 0.92, "isotope": "17O", "quadrupole_coupling_size_MHz": 11.2, "highest_NQR_line_MHz": 3.0}, "N1": {"Vzz_1e21_V_per_m2": -6.25, "asymmetry": 0.13, "isotope": "14N", "quadrupole_coupling_size_MHz": 3.09, "highest_NQR_line_MHz": 2.42}, "N2": {"Vzz_1e21_V_per_m2": -6.0, "asymmetry": 0.61, "isotope": "14N", "quadrupole_coupling_size_MHz": 2.97, "highest_NQR_line_MHz": 2.68}, "N3": {"Vzz_1e21_V_per_m2": -5.78, "asymmetry": 0.48, "isotope": "14N", "quadrupole_coupling_size_MHz": 2.86, "highest_NQR_line_MHz": 2.48}, "Cl": {"Vzz_1e21_V_per_m2": 2.18, "asymmetry": 0.53, "Vzz_axis": "towards a neighbouring H", "isotope": "35Cl", "quadrupole_coupling_size_MHz": 4.32, "highest_NQR_line_MHz": 2.26}}}, "structure": {"cell": {"a": 5.331, "b": 11.935, "c": 8.509, "beta": 105.47}, "sites": [["C", "2a", 0.0105, 0, 0.1817], ["C", "2a", 0.0139, 0.2327, 0.142], ["C", "2a", 0.0914, 0.4854, 0.4713], ["C", "2a", 0.1133, 0.5886, 0.3704], ["C", "2a", 0.1283, 0.6831, 0.7668], ["C", "2a", 0.1589, 0.1629, 0.0645], ["C", "2a", 0.2737, 0.5141, 0.6376], ["C", "2a", 0.3981, 0.618, 0.4376], ["C", "2a", 0.4708, 0.7393, 0.4233], ["H", "2a", -0.0119, 0.6572, 0.3898], ["H", "2a", 0.0124, 0.3224, 0.1256], ["H", "2a", 0.0661, 0.57, 0.2408], ["H", "2a", 0.1054, 0.9658, 0.523], ["H", "2a", 0.1692, 0.4127, 0.4221], ["H", "2a", 0.2521, 0.7308, 0.7094], ["H", "2a", 0.2484, -0.0008, 0.0249], ["H", "2a", 0.2759, 0.8084, 0.22], ["H", "2a", 0.3653, 0.4411, 0.7069], ["H", "2a", 0.3331, 0.2846, 0.9664], ["H", "2a", 0.3538, 0.7947, 0.4788], ["H", "2a", 0.3245, 0.2515, 0.511], ["H", "2a", 0.4031, 0.1475, 0.9182], ["H", "2a", 0.5151, 0.5654, 0.3787], ["O", "2a", 0.0175, 0.8985, 0.2055], ["O", "2a", 0.4374, 0.7658, 0.2568], ["O", "2a", 0.4612, 0.5878, 0.6099], ["N", "2a", 0.1281, 0.5706, 0.7443], ["N", "2a", 0.1397, 0.0503, 0.0819], ["N", "2a", 0.3065, 0.2006, 0.975], ["Cl", "2a", 0.4866, 0.9471, 0.8871]], "relaxed_in": "r²SCAN+rVV10", "starting_structure": "a measured one from the Crystallography Open Database"}, "ground_state": {"method": "r²SCAN+rVV10", "program": "dft", "energy_above_hull_meV_per_atom": 179, "magnetic_order": "none"}, "notes_on_the_results": {"notes": ["By Löwdin's projections, Cl's p orbital along the axis of Vzz holds 1.87 electrons, and the two across it 1.93 each on average. These counts move charge from anions to cations, so they compare only between sites with like neighbours, and to about 0.03 electron. In our tests an imbalance of under 0.2 electron followed the gradient poorly.", "Where the asymmetry is near 1, Vzz's sign and axis say little."]}, "run_times": {"this_property": ["r²SCAN+rVV10 single point with electric field gradients (60 atoms, 84 k-points): 45 s on 16 vCPUs (Intel Xeon).", "r²SCAN+rVV10 single point (60 atoms, 84 k-points): 61 s on 16 vCPUs (Intel Xeon).", "Together these used 28 vCPU-minutes."]}}